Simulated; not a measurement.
{"formula": "BaCa3Ge2", "space_group": "Pmc2_1", "property": "effective masses", "method": {"name": "r²SCAN without spin–orbit coupling or phonons, as the bare bands' conductivity masses, averaged over each edge's carriers at 300 K", "program": "The DFT code and BoltzTraP2 26.3.1", "known_error": "In our tests against HSE06 with spin–orbit coupling, r²SCAN's mean masses were 8% off for the electrons of 12 semiconductors and 13% off for the holes of nine, which were mostly too light."}, "notes": ["A carrier's mass is the harmonic mean over directions.", "The distance to the next band is the least at one k-point, among the states within 0.1 eV of the edge."], "structure": {"cell": {"a": 4.972, "b": 9.083, "c": 8.188}, "sites": [["Ba", "2a", 0, 0.075, 0], ["Ca", "2a", 0, 0.3339, 0.3731], ["Ca", "2b", 0.5, 0.1827, 0.6647], ["Ca", "2b", 0.5, 0.4306, 0.0539], ["Ge", "2a", 0, 0.3604, 0.7438], ["Ge", "2b", 0.5, 0.1547, 0.2852]], "relaxed_in": "r²SCAN", "starting_structure": "a calculated one from the Alexandria database"}, "values": {"electron_mass_mₑ": 0.28, "electron_masses_by_direction_mₑ": {"along a": 0.14, "along c": 0.51, "along b": 0.61}, "electron_density_of_states_mass_mₑ": 0.32, "effective_density_of_conduction_states_at_300_K_per_cm3": 4.6e+18, "conduction_bottom_at": "Γ", "distance_to_the_next_conduction_band_eV": 0.64, "hole_mass_mₑ": 0.77, "hole_masses_by_direction_mₑ": {"along a": 0.34, "along c": 1.1, "along b": 26}, "hole_density_of_states_mass_mₑ": 1.5, "effective_density_of_valence_states_at_300_K_per_cm3": 4.6e+19, "valence_top_at": "Γ", "distance_to_the_next_valence_band_eV": 0.08}, "ground_state": {"method": "r²SCAN", "program": "dft", "energy_above_hull_meV_per_atom": 22, "magnetic_order": "none"}, "notes_on_the_results": {"notes": ["The remaining notes are on the crystal's structure and ground state.", "At its size, the gap in r²SCAN is typically 20 to 40% too narrow, by our tests, and can be under half the real one."]}, "run_times": {"this_property": ["r²SCAN single point with band energies (12 atoms, 60 k-points, bands at 36 k-points): 33 s on 4 vCPUs (AMD EPYC).", "r²SCAN single point with band energies, 5 runs (12 atoms, 60 k-points): from 22 s (bands at 180 k-points) to 36 s (bands at 320 k-points) on 16 vCPUs (AMD EPYC), summing to 2.5 min.", "BoltzTraP2, band interpolation and Boltzmann transport (12 atoms, 6 bands, 687 irreducible k-points): 14 s on 4 vCPUs (AMD EPYC).", "Together these used 44 vCPU-minutes."]}}